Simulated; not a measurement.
{"material": "ZnO with Mg on 50% of the cation sites, as a (0001) film at 0% biaxial strain", "series": ["ZnO with n Mg on cation sites, in a cell of 48 formula units, as a film at 0% strain: the number n changes", "ZnO with 24 Mg on cation sites, in a cell of 48 formula units, as a film: the strain changes"], "method": "Plane-wave PAW DFT in our DFT code, with static nuclei, in a neutral periodic cell of 48 formula units, Zn24Mg24O48. Structures were searched with the learned potential PET-MAD, which also proposed the steps, and relaxed on r²SCAN+rVV10's forces at the k-point (¼, ¼, ¼). Values in r²SCAN, PBEsol and LDA are each relaxed again in that functional, on its own lattice, and HSE06's are single points on the r²SCAN+rVV10 structures. Energies, gaps and charges are taken on four k-points that include Γ, after a search for lower electronic states, which also tries spin in the main method, and in the others if the gap is narrow. A gap is between the last filled and the first empty level there, a defect's included. The smooth cutoff is centred at 570 eV, or 510 eV in HSE06. The film is a bulk cell with no surfaces, whose plane is held at this strain from the same composition's stress-free wurtzite phase (positive is tensile). Its height is free. The cations are in one fixed quasi-random arrangement. Coordinations are Hoppe's effective ones, with their weighted bond lengths. The layered structure is the wurtzite's own cell, relaxed with each column's mean buckling held at zero, so it needn't be a minimum. Two cells' levels are lined up by the mean electrostatic potential at their O atoms. There is no vibrational, surface or interface energy.", "known_errors": ["The checks against measurements give mean differences, for r²SCAN+rVV10 unless another method is named. Our marks were set beforehand. A value's is in brackets, and changes between compositions or stresses have to be within 50% of their size, with 80% going the right way.", "The lattice constant a, against AlScN and GaScN films: 0.8% off on 13 values (mark 1%); the changes are 31% off; 9 of 9 go the right way. This met our marks.", "The ratio c/a, against AlScN, AlBN, GaScN and ZnMgO films: 0.9% off on 20 values (mark 1.5%); the changes are 33% off; 12 of 12 go the right way. This met our marks.", "The HSE06 gap, against AlScN, AlBN, AlYN and ZnMgO films: 12% off on 13 values (mark 10%); the changes are 39% off; 7 of 8 go the right way. This missed our marks.", "The dopant's share past which rock salt is lower than wurtzite, against where it first appears in films: 33% off on 4 values (mark 25%). This missed our marks. It's 49% against 35 to 40% in AlScN, 37% against 58% in ZnMgO, and 19% against 30% in AlCrN.", "Other dopants weren't checked, nor the effects of vacancies or strain.", "VASP's r²SCAN+rVV10 differs by 1% on 7 energies (of 339 meV per formula unit on average).", "In undoped crystals, on 33 energies (of 350 meV per formula unit on average), the differences from the RPA are 3% for r²SCAN+rVV10, 5% for r²SCAN, 9% for PBEsol, 6% for LDA and 4% for HSE06.", "A doped cell's stress-free phases are searched twice, the second time harder. So a lower form may remain.", "Another quasi-random arrangement of the dopants changed 36 energies between phases by 5% on average, and 27 meV per formula unit at most."], "energy_over_the_wurtzite_phase_meV_per_formula_unit": {"layered hexagonal (held flat)": {"r²SCAN+rVV10": 170.8, "r²SCAN": 177.3, "PBEsol": 170.8, "LDA": 177.2, "HSE06": 206.7, "methods_agree_on_the_sign": "yes"}}, "lowest_of_these": {"r²SCAN+rVV10": "wurtzite", "r²SCAN": "wurtzite", "PBEsol": "wurtzite", "LDA": "wurtzite", "HSE06": "wurtzite"}, "changes": {"from": "ZnO with Mg on 50% of the cation sites, stress-free", "the layered hexagonal (held flat) phase's energy over the wurtzite phase's, in meV per formula unit": {"r²SCAN+rVV10": 164.7, "r²SCAN": 159.8, "PBEsol": 151.9, "LDA": 168.0, "HSE06": 175.4, "methods_agree_on_the_sign": "yes"}, "the wurtzite phase's gap, in eV": {"r²SCAN+rVV10": 0.0, "r²SCAN": 0.0, "PBEsol": 0.0, "LDA": 0.0, "HSE06": 0.0, "methods_agree_on_the_sign": "too close to tell"}, "the wurtzite phase's last filled and first empty levels, in eV": {"HSE06": [0.0, 0.0]}}, "phases": {"wurtzite": {"search": "PET-MAD relaxed 17 starts, of which 17 kept this phase, and r²SCAN+rVV10 refined 1.", "r²SCAN+rVV10": {"a_A": 3.247, "c_A": 5.133, "c_over_a": 1.581, "mean_u": 0.3854, "least_and_most_buckling_of_a_column_A": [0.58, 0.59], "volume_per_cation_site_A3": 23.44, "by_element": {"Zn": {"coordination": 4.0, "bond_A": 1.974, "bader_charge_e": 1.27}, "Mg": {"coordination": 4.0, "bond_A": 1.963, "bader_charge_e": 1.73}, "O": {"coordination": 4.0, "bond_A": 1.968, "bader_charge_e": -1.5}}, "mean_stress_in_the_plane_GPa": 0.0}, "r²SCAN": {"a_A": 3.254, "c_A": 5.15}, "PBEsol": {"a_A": 3.255, "c_A": 5.155}, "LDA": {"a_A": 3.215, "c_A": 5.092}, "gap_eV": {"r²SCAN+rVV10": 2.44, "r²SCAN": 2.48, "PBEsol": 1.86, "LDA": 1.98, "HSE06": 3.71}}, "layered hexagonal (held flat)": {"r²SCAN+rVV10": {"a_A": 3.247, "c_A": 4.585, "c_over_a": 1.412, "mean_u": 0.5, "least_and_most_buckling_of_a_column_A": [0.0, 0.0], "volume_per_cation_site_A3": 20.93, "by_element": {"Zn": {"coordination": 3.4, "bond_A": 1.895, "bader_charge_e": 1.29}, "Mg": {"coordination": 3.9, "bond_A": 1.92, "bader_charge_e": 1.74}, "O": {"coordination": 3.6, "bond_A": 1.908, "bader_charge_e": -1.51}}, "mean_stress_in_the_plane_GPa": -22.6}, "r²SCAN": {"a_A": 3.254, "c_A": 4.616}, "PBEsol": {"a_A": 3.255, "c_A": 4.634}, "LDA": {"a_A": 3.215, "c_A": 4.553}, "gap_eV": {"r²SCAN+rVV10": 2.79, "r²SCAN": 2.83, "PBEsol": 2.19, "LDA": 2.35, "HSE06": 4.08}, "last_filled_and_first_empty_levels'_shifts_from_the_wurtzite_phase_eV": {"HSE06": [0.21, 0.58]}}}, "r²SCAN+rVV10_structure_of_the_wurtzite_phase": {"cell_A": [[9.742, 0.0, 0.0], [0.0, 11.249, 0.0], [0.0, 0.0, 10.267]], "fractional_positions": {"Zn": "0.9988 0.9977 0.9995; 0.1690 0.2492 0.9998; 0.0014 0.0009 0.5002; 0.1645 0.2517 0.4997; 0.9999 0.1673 0.7506; 0.1687 0.4161 0.7517; 0.0000 0.6651 0.2487; 0.9994 0.4982 0.5007; 0.0011 0.6669 0.7505; 0.3337 0.1680 0.2513; 0.4997 0.4165 0.2511; 0.5019 0.2505 0.5015; 0.5008 0.9166 0.2499; 0.4979 0.9173 0.7516; 0.8320 0.2494 0.0009; 0.6651 0.0004 0.5009; 0.8334 0.2493 0.5002; 0.6662 0.1673 0.7514; 0.8330 0.4168 0.7508; 0.6646 0.4997 0.0001; 0.8327 0.9153 0.2509; 0.6695 0.5007 0.4994; 0.8330 0.7473 0.5005; 0.6674 0.6671 0.7520", "Mg": "0.9991 0.1656 0.2468; 0.1668 0.4164 0.2484; 0.9998 0.4993 0.9978; 0.1661 0.7496 0.0005; 0.1647 0.9161 0.2508; 0.1652 0.7495 0.5003; 0.1660 0.9174 0.7505; 0.3327 0.0020 0.0011; 0.4996 0.2520 0.9991; 0.3337 0.0008 0.4993; 0.3335 0.1665 0.7485; 0.5019 0.4177 0.7484; 0.3356 0.5006 0.0006; 0.4989 0.7508 0.9993; 0.3338 0.6669 0.2521; 0.3322 0.5000 0.5006; 0.5015 0.7500 0.5013; 0.3320 0.6663 0.7513; 0.6682 0.9990 0.9983; 0.6659 0.1660 0.2495; 0.8328 0.4164 0.2478; 0.8356 0.7500 0.9979; 0.6673 0.6674 0.2486; 0.8335 0.9181 0.7473", "O": "0.9994 0.9991 0.1927; 0.1659 0.2497 0.1930; 0.9998 0.1666 0.4392; 0.1670 0.4176 0.4402; 0.0003 0.0006 0.6930; 0.1668 0.2500 0.6926; 0.0001 0.1663 0.9441; 0.1682 0.4173 0.9452; 0.9998 0.4982 0.1897; 0.1679 0.7500 0.1931; 0.0000 0.6654 0.4424; 0.1678 0.9160 0.4427; 0.0010 0.4993 0.6941; 0.1674 0.7511 0.6925; 0.0010 0.6658 0.9434; 0.1681 0.9161 0.9429; 0.3316 0.0001 0.1936; 0.5004 0.2500 0.1910; 0.3334 0.1677 0.4450; 0.5000 0.4176 0.4450; 0.3316 0.0005 0.6916; 0.4998 0.2510 0.6947; 0.3351 0.1668 0.9402; 0.4992 0.4170 0.9399; 0.3330 0.5008 0.1930; 0.4998 0.7492 0.1921; 0.3335 0.6671 0.4446; 0.4992 0.9162 0.4434; 0.3348 0.5005 0.6926; 0.4991 0.7495 0.6937; 0.3328 0.6668 0.9434; 0.4991 0.9177 0.9448; 0.6671 0.0001 0.1905; 0.8324 0.2496 0.1939; 0.6666 0.1663 0.4410; 0.8338 0.4157 0.4400; 0.6658 0.0004 0.6942; 0.8330 0.2502 0.6926; 0.6651 0.1661 0.9448; 0.8328 0.4165 0.9437; 0.6665 0.5005 0.1934; 0.8335 0.7494 0.1900; 0.6660 0.6671 0.4402; 0.8331 0.9161 0.4448; 0.6678 0.5010 0.6922; 0.8339 0.7507 0.6938; 0.6668 0.6680 0.9454; 0.8326 0.9155 0.9389"}}, "run_times": ["one phase's search with PET-MAD, and its r²SCAN+rVV10 relaxations in our DFT code (96 atoms): 93 s on 4 vCPUs (AMD EPYC).", "one phase's search with PET-MAD, and its r²SCAN+rVV10 relaxations in our DFT code (96 atoms): 87 s on 8 vCPUs (AMD EPYC).", "one phase's r²SCAN+rVV10 relaxations in our DFT code as a clamped film, with starts and steps from PET-MAD (96 atoms): 123 s on 8 vCPUs (AMD EPYC).", "one route's r²SCAN+rVV10 relaxations and elastic bands in our DFT code, with starts and steps from PET-MAD (96 atoms): 408 s on 8 vCPUs (AMD EPYC).", "r²SCAN+rVV10 single points in our DFT code, with a search for lower electronic states and Bader charges (96 atoms): 598 s on 16 vCPUs (Intel Xeon).", "the phases, bands and saddle relaxed again in r²SCAN, in our DFT code, with steps from PET-MAD (96 atoms): 393 s on 8 vCPUs (AMD EPYC).", "r²SCAN single points in our DFT code, with a search for lower electronic states (96 atoms): 174 s on 16 vCPUs (Intel Xeon).", "the phases, bands and saddle relaxed again in PBEsol, in our DFT code, with steps from PET-MAD (96 atoms): 658 s on 8 vCPUs (Intel Xeon).", "PBEsol single points in our DFT code, with a search for lower electronic states (96 atoms): 64 s on 16 vCPUs (Intel Xeon).", "the phases, bands and saddle relaxed again in LDA, in our DFT code, with steps from PET-MAD (96 atoms): 300 s on 8 vCPUs (AMD EPYC).", "LDA single points in our DFT code, with a search for lower electronic states (96 atoms): 53 s on 16 vCPUs (Intel Xeon).", "HSE06 single points in our DFT code, with a search for lower electronic states (96 atoms): 2,070 s on 16 vCPUs (Intel Xeon)."]}